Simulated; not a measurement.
{"formula": "AsSeI", "space_group": "P2_1/m", "property": "relaxed structure and ground state", "method": {"name": "rVV10", "program": "VASP 6.6.1", "in_general": "The crystal is relaxed with density functional theory in VASP, a plane-wave PAW code, using rVV10, a nonlocal van der Waals functional, with spin. DFT starts from a learned potential's guess (PET-MAD or PET-OMat) where that lies near the starting structure, and from the starting structure too where the guess goes far. A few collinear magnetic orders are tried wherever a moment survives, and the relaxation keeps the starting symmetry unless such an order lowers it. All this is at 0 K, for perfectly ordered crystals, without zero-point energy, spin–orbit coupling or a Hubbard U. VASP gives the energies, forces and stresses, and our own optimiser moves the atoms and the cell, with the stress corrected for the finite cutoff.", "caveats": ["Spin–orbit coupling, which is left out, may narrow this gap. In our tests on 207 iodides, pooled over methods from PBE and r²SCAN to hybrids and G₀W₀, it took 0.2 eV off the gap in the median, and up to 0.5."]}, "values": {"volume_Å3_per_atom": 31.26, "density_g_per_cm3": 4.97, "formation_energy_eV_per_atom": -0.172, "band_gap_eV": 0.97, "least_direct_gap_eV": 1.18, "magnetic_order": "none"}, "structure": {"cell": {"a": 6.709, "b": 3.981, "c": 7.035, "beta": 93.4}, "sites": [["As", "2e", 0.0042, 0.25, 0.2175], ["Se", "2e", 0.7734, 0.25, 0.9139], ["I", "2e", 0.2806, 0.25, 0.6103]], "relaxed_in": "rVV10", "starting_structure": "a measured one from the Crystallography Open Database", "before_relaxation": {"space_group": "P2_1/c", "cell": {"a": 8.839, "b": 4.189, "c": 12.729, "beta": 129.99}, "sites": [["As", "4e", 0.2187, 0.1378, 0.3608], ["Se", "4e", 0.0844, 0.5389, 0.1814], ["I", "4e", 0.3577, 0.0106, 0.0819]]}}, "measured": ["The calculation began from the structure of COD 1530126 (Doklady Akademii Nauk SSSR 251, 1396, 1980)."], "notes_on_the_results": {"notes": ["Relaxed AsSeI: space group P2_1/m, 6 atoms in the primitive cell, 31.26 Å³ per atom, 4.97 g/cm³", "The crystal began in space group P2_1/c with 12 atoms in the primitive cell, and ended within 0.03 Å of this higher symmetry.", "Neighbours: As has 3 Se (1 at 2.56 and 2 at 2.68 Å) and 3 I (2 at 3.06 and 1 at 3.24 Å) [AsSe₃I₃ octahedron, angles 81 to 96°]. Se has 3 As (1 at 2.56 and 2 at 2.68 Å). I has 3 As (2 at 3.06 and 1 at 3.24 Å).", "The strongest bonds, judged by their lengths, form layers, and the shortest contact between those is Se–I at 3.83 Å.", "DFT ends in this structure from a learned potential's guess, which lay near the starting structure.", "Formation energy: −0.172 eV per atom, from grey As (space group R-3m), trigonal Se (space group P3_121) and solid I₂ (space group Cmce).", "Magnetism: no moments survive from a start with parallel spins.", "Band gap (rVV10): 0.97 eV, indirect, from a point near k = (0.04, 0.06, 0.33) to the zone-boundary point k = (0.5, 0, 0). The least direct gap is 1.18 eV, at the zone-boundary point k = (0.5, 0, 0). Spin–orbit coupling, which is left out, may narrow this gap. In our tests on 207 iodides, pooled over methods from PBE and r²SCAN to hybrids and G₀W₀, it took 0.2 eV off the gap in the median, and up to 0.5. Here k is in the reciprocal axes of the conventional cell."]}, "run_times": {"this_calculation": ["VASP, rVV10 single point, 2 runs (spin-polarised, light settings): 18 s (6 atoms, 24 k-points) and 40 s (12 atoms, 12 k-points) on 16 vCPUs (Intel Xeon).", "The learned potential PET-OMat, finite-difference Hessian to precondition DFT's relaxation, 5 runs: from 11 s (6 atoms) to 15 s (12 atoms) on 4 vCPUs (AMD EPYC), summing to 65 s.", "VASP, rVV10 relaxation, 5 runs: from 97 s (6 atoms, 24 k-points, 5 steps) to 12 min (12 atoms, 12 k-points, 19 steps) on 16 vCPUs, summing to 22 min.", "VASP, rVV10 single point with band energies (6 atoms, 120 k-points, bands at 240 k-points): 86 s on 16 vCPUs (Intel Xeon).", "Together these used 6.6 vCPU-hours."]}}